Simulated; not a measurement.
{"property": "core-level binding energies and their shifts (XPS)", "surface": "bare W(110)", "species": "What this step leaves on the surface.", "step": "Dissociative adsorption, on bare W(110): NH₃ dissociates at a bond to H", "equation": "NH₃ → NH₂* + H*", "notation": "A star marks what is bound to the surface.", "molecules": ["NH₃, ammonia"], "structure_from": "r²SCAN+rVV10 in our DFT code relaxed it, after a search with a learned potential. In that functional the step's energy is -2.30 eV, where a negative one is downhill. That doesn't show that the step occurs, and the product may have lower forms.", "series": ["Core levels after a step on several surfaces: NH₃ dissociates at a bond to H, changing the surface", "Core levels after a step on bare W(110): HY dissociates at a bond to H, changing the molecule HY"], "slab": "The slab was cut from the bulk crystal, with 4 atomic layers. The lowest 2 are held at the bulk's places. Here its cell has 64 W, N and 3 H in all, on 1.13 nm², which makes 0.88 of the added species per nm².", "definition": "A binding energy is the energy that takes one electron out of that atom's core shell, with the other electrons relaxed and the nuclei held, as in the main line of an X-ray photoelectron spectrum (XPS). It counts from the Fermi level. For a shift from a gas, the clean face's work function is added. A shift is this line less the other, so that a positive one is a higher binding energy. Its initial-state part is the change in the depth of the shell's Kohn–Sham level without a hole, and its final-state part is the rest, which is negative where the hole is better screened. Satellites, multiplets and vibrations are left out.", "method": "Plane-wave PAW DFT in VASP 6.6.1, in r²SCAN, RPBE and PBEsol, all on that one structure, with a cutoff of 450 eV, real-space projectors, Gaussian smearing of 0.15 eV, a Γ-centred 3×3 mesh, and the Coulomb kernel cut off across the vacuum. The PAW files are W_sv_GW, N_GW and H. Each energy is the difference of two self-consistent total energies, with and without the hole (ΔSCF). The hole is spherical and has no spin, and the rest of the core is frozen. The runs have no spin. The electron goes to the Fermi level. Our own classical correction, for a charge and its mirror image with the calculated dipole, takes out the repulsion of the hole's periodic images. Charges are Bader's, from critic2, and count the hole's own. They're only a rough guide to a shift, since a hole makes its atom's basin swell, and the border between two atoms of one element moves easily. So a species' gain of Bader electrons overstates what the hole draws from the slab, most of all where its atom is bonded to the surface. A bond here is a distance within about 0.4 Å of the sum of two covalent radii.", "scale": "The calculation gives only differences, so each functional is made to match one measured line of each element, which no shift depends on: N 1s at 405.52 eV in NH3 gas (as given by Jana and Herbert, 2023); W 4f7/2 at 31.4 eV from the Fermi level in tungsten (as given by the X-Ray Data Booklet).", "known_errors": "Our lab check was on faces of metals, clean and with atoms or small molecules. r²SCAN missed 19 measured shifts of the substrate's own top atoms by 0.07 eV on average, or 20% of their mean size (RPBE by 0.06 eV and PBEsol by 0.06 eV), and by 0.1 at most, and had the right sign in 15 of the 15 of 0.2 eV or more. It missed 34 binding energies by 0.20 eV on average, or 0.05% (RPBE by 0.26 eV and PBEsol by 0.27 eV), and by 0.7 at most. In a change of those from one species or surface to another it missed by 0.29 eV, or 23% of the changes' mean size. That met our own marks. It had no case like this one, with such a species on this sort of substrate, so these values' errors may be larger. On the molecules by which we chose the PAW files, r²SCAN's shifts differed on average from those of all-electron PySCF, whose whole core relaxes, by 0.04 eV for N (1%; 8 molecules; 0.02 eV in the final-state part alone) and 0.07 eV for W (1%; 4 molecules; 0.03 eV in the final-state part alone). In tests on Al, Cu or Ru, a line moved by 0.02 eV on average and 0.07 at most with the holes twice as far apart, at the same coverage (6 holes, in PBEsol); by 0.01 eV on average and 0.02 at most with a finer k-mesh (6 holes, in PBEsol); by 0.04 eV on average and 0.14 at most with a cutoff of 600 eV and exact projectors (6 holes, in r²SCAN). At the top of a tall species the holes' distance moved one by 0.11 eV. No thicker slab of a metal was tested. No shift of a surface species from a free molecule was checked against measurements, and such a one also has the error of the face's vacuum level. The lines are for this coverage, and include the field of the species in the other cells. In three PBEsol tests outside metals, a quarter of the coverage moved a line by 0.14 to 0.37 eV, or 14 to 27% of the species' change to the vacuum level. A line also depends on its structure: bonds 0.02 Å shorter moved one molecule's Hf 4f by 0.22 eV.", "substrate": {"about": "Its own lines are of a hole in a supercell of 64 atoms of the bulk crystal, at the slab's calculated lattice. The scales' crystals have lattices of their own, so even a pure metal's line can differ a little from the one that sets its scale.", "binding_energy_eV": {"W 4f7/2": {"r²SCAN": 31.39, "RPBE": 31.39, "PBEsol": 31.39}}, "clean_face's_work_function_eV": {"r²SCAN": 4.92, "RPBE": 4.68, "PBEsol": 4.92}, "work_function_with_the_species_in_r²SCAN_eV": 4.52}, "lines": [{"line": "N 1s", "atom": "N1", "which_is": "N in NH2, bonded to 2 H, and to 2 W of the surface", "atoms_like_it_with_itself": 1, "bond_lengths_ang": {"H": [1.01, 1.02], "surface W": [2.16, 2.17]}, "height_over_the_clean_face's_outermost_heavy_atom_ang": 1.8, "binding_energy_eV": {"r²SCAN": 398.21, "RPBE": 398.27, "PBEsol": 398.34}, "shifts": [{"from": "free NH3's N bonded to 3 H", "eV": {"r²SCAN": -2.39, "RPBE": -2.56, "PBEsol": -2.26}, "initial-state_part_in_r²SCAN_eV": 1.92, "final-state_part_in_r²SCAN_eV": -4.31}], "in_r²SCAN": {"bader_charge_without_and_with_the_hole_e": [-1.38, -1.34], "species'_gain_of_bader_electrons_with_the_hole": 0.5, "correction_for_the_hole's_images_already_included_eV": 0.0}}, {"line": "W 4f7/2", "atom": "W2", "which_is": "surface W bonded to 10 W, and to N of the species", "atoms_like_it_with_itself": 2, "bond_lengths_ang": {"W": "2.72 to 3.19", "species N": [2.16]}, "height_over_the_clean_face's_outermost_heavy_atom_ang": 0.1, "binding_energy_eV": {"r²SCAN": 31.31, "RPBE": 31.3, "PBEsol": 31.31}, "shifts": [{"from": "the substrate's own line", "eV": {"r²SCAN": -0.08, "RPBE": -0.09, "PBEsol": -0.08}, "initial-state_part_in_r²SCAN_eV": 0.07, "final-state_part_in_r²SCAN_eV": -0.15}], "in_r²SCAN": {"bader_charge_without_and_with_the_hole_e": [0.29, -0.28], "correction_for_the_hole's_images_already_included_eV": 0.0}}, {"line": "W 4f7/2", "atom": "W3", "which_is": "surface W bonded to H and 10 W", "atoms_like_it_with_itself": 2, "bond_lengths_ang": {"H": [1.9], "W": "2.66 to 3.25"}, "height_over_the_clean_face's_outermost_heavy_atom_ang": 0.0, "binding_energy_eV": {"r²SCAN": 31.17, "RPBE": 31.18, "PBEsol": 31.19}, "shifts": [{"from": "the substrate's own line", "eV": {"r²SCAN": -0.22, "RPBE": -0.21, "PBEsol": -0.21}, "initial-state_part_in_r²SCAN_eV": -0.07, "final-state_part_in_r²SCAN_eV": -0.15}], "in_r²SCAN": {"bader_charge_without_and_with_the_hole_e": [0.13, -0.44], "correction_for_the_hole's_images_already_included_eV": 0.0}}], "agreement_of_the_functionals": {"shifts_whose_sign_they_agree_on": 2, "shifts_whose_sign_they_disagree_on": 0, "other_shifts_within_0.1_eV_of_zero_in_one_or_more": 1, "their_mean_span": "0.11 eV, or 12% of the shifts' mean size"}, "clean_face's_top_atoms'_binding_energies_in_r²SCAN_eV": ["W bonded to 10 W, 0.0 Å deep: 31.16", "W bonded to 14 W, 2.2 Å deep: 31.40"], "structure": {"about": "In Å, with z along the outward normal. The atoms with lines are numbered, and the rest of the species and the slab's nearest atoms follow.", "cell_ang": [[10.951, 0.0, 0.0], [-3.65, 10.325, 0.0], [0.0, 0.0, 20.0]], "atoms": ["N1 0.00 0.00 0.00", "W2 0.47 -1.30 -1.66", "W3 -2.32 -1.35 -1.76", "H -0.81 -0.18 0.59", "H 0.79 0.19 0.61", "H -2.75 -0.07 -0.43", "W -0.43 1.29 -1.69", "W -3.20 -2.62 -3.93", "W -1.36 -0.03 -3.90", "W 3.19 -1.29 -1.76", "W -1.37 -3.89 -1.76", "W 1.35 -0.02 -3.91", "W 1.36 -3.88 -1.76", "W -3.21 1.23 -1.72", "W -5.06 -1.32 -1.77", "W -0.46 -2.61 -3.92", "W 2.33 1.29 -1.79", "W -4.11 -0.02 -3.92", "W -4.10 -3.90 -1.76", "W 2.26 -2.60 -3.92"]}, "run_times": ["the ground state of a slab in VASP, in PBEsol and then RPBE and then r²SCAN (68 atoms): 3,732 s on 16 vCPUs (Intel Xeon).", "a core hole of a slab in VASP, in PBEsol and then RPBE and then r²SCAN, 3 runs (68 atoms): 6,714 to 7,812 s each on 16 vCPUs (AMD EPYC, Intel Xeon)."]}